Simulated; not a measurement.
{"material": "amorphous Si₆₇H₃₃ at 2.182 g/cm³", "family": "covalent amorphous films", "design": {"base": "Si", "second": "H", "second_percent": 33, "third": null, "third_percent": 0, "fourth": null, "fourth_percent": 0, "packing": 101}, "nominal_atomic_percent": {"H": 33.0, "Si": 67.0}, "method": "One cell of this glass, which learned potentials quenched from the melt and DFT then relaxed. One cell's values scatter about the glass's. Springs hindered gas molecules from forming while it was hot, and where there is Si they also hinder any O from bonding to C or H. The density is an input. So fast a quench leaves far more dangling bonds than a real film has, and the composition may really crystallise or unmix. VASP then calculated the cells in r²SCAN+rVV10 at one k-point, without spin. A cell counts as relaxed if no force is over 0.15 eV/Å. A learned potential proposes how the ions follow a strain or a field, and directions in which it slides are pinned. That can leave one cell's modulus a fifth too high. The moduli are Voigt's averages, an upper bound. Neighbours are counted within 0.4 Å of the sum of their covalent radii but not across four-membered rings, and their means are over the atoms other than hydrogen. The mean bond length averages each kind of bond's median, and leaves out bonds to hydrogen. The formation energy is from the elements' crystals and molecules, whose runs had their own cutoff and k-meshes, with no correction. The electrons' responses are plain r²SCAN's. The spectrum is of independent electrons on a finer mesh, with the empty bands raised by HSE06's shift. The index is at 633 nm, from ε∞ in a finite field, with that spectrum's dispersion. A defect's absorption can pull a cell's index below √ε∞.", "check_against_measurements": {"summary": "Against measurements on deposited films, at their measured densities, this method's mean error, and its root-mean-square error in a change, were: Young's modulus 15% high and 31% (9 cases, and 4 with no value); index 31% high and 76% (10 cases, and 7 with no value); dielectric constant κ 4% low and 23% (13 cases, and 1 with no value). Over amorphous materials of all sorts, they were 1% high and 2% for 50 bond lengths, and 1% high and 13% for 53 coordination numbers. The index did no better than predicting no change. No formation energy or thermal conductivity was compared.", "properties": {"Young's modulus": {"bar": "missed, with an error in a change of 31%, against a bar of 22% and 143% for predicting no change", "least_change_taken_as_resolved": "37%"}, "dielectric constant κ": {"bar": "missed, with an error in a change of 23%, against a bar of 15% and 40% for predicting no change", "least_change_taken_as_resolved": "27%"}, "mean bond length": {"bar": "missed, with an error in a change of 2.7% among films, against a bar of 2% and 22% for predicting no change", "least_change_taken_as_resolved": "4%"}, "mean coordination number": {"bar": "missed, with an error in a change of 13% (15% among films), against a bar of 10% and 69% for predicting no change", "least_change_taken_as_resolved": "17%"}}, "failed": {"refractive index": "an error in a change of 76%, against a bar of 3.5% and 18% for predicting no change"}}, "atoms_in_the_cell": {"H": 42, "Si": 86}, "density_g_per_cm3": 2.182, "youngs_modulus_gpa": 80.699, "mean_coordination": 4.012, "mean_bond_length_angstrom": 2.32, "formation_energy_ev_per_atom": 0.221, "pressure_gpa": 5.113, "static_dielectric_constant": 13.992, "refractive_index": 3.672, "bulk_modulus_gpa": 60.692, "shear_modulus_gpa": 31.563, "electronic_dielectric_constant": 11.345, "hse06_gap_between_levels_at_gamma_ev": 0.884, "failures": [], "structure_from_the_learned_potential": {"cubic_cell_side_angstrom": 12.321, "positions_angstrom": {"H": [[6.108, 1.807, 2.169], [7.539, 3.939, 0.998], [6.234, 4.198, 4.839], [1.093, 11.106, 6.456], [7.125, 8.621, 8.462], [8.225, 4.148, 5.993], [9.032, 3.158, 0.389], [12.28, 10.07, 10.315], [6.657, 5.829, 0.192], [11.694, 10.695, 8.167], [8.547, 9.946, 4.976], [10.253, 9.463, 1.997], [9.42, 8.067, 5.287], [8.448, 1.612, 1.898], [10.396, 7.385, 7.493], [10.08, 11.433, 4.576], [8.686, 11.988, 0.891], [5.766, 5.763, 6.443], [7.66, 9.281, 0.395], [10.127, 5.452, 6.605], [6.464, 6.568, 8.364], [7.616, 7.36, 1.915], [5.636, 7.041, 1.579], [11.261, 9.515, 5.197], [9.217, 1.932, 8.331], [8.965, 0.749, 9.33], [4.885, 7.495, 11.976], [4.57, 7.48, 8.476], [8.412, 2.598, 10.571], [9.752, 9.613, 7.022], [6.169, 6.327, 4.127], [8.631, 10.558, 2.707], [8.133, 5.88, 7.656], [6.331, 8.454, 3.677], [7.566, 7.16, 5.849], [10.446, 5.05, 10.749], [9.629, 10.724, 9.435], [5.957, 4.311, 2.627], [8.931, 8.846, 10.162], [10.053, 0.834, 6.659], [0.03, 4.43, 7.57], [6.956, 11.929, 1.722]], "Si": [[5.679, 1.31, 5.588], [11.368, 7.579, 8.599], [2.199, 1.051, 4.84], [3.402, 3.039, 1.114], [0.768, 4.126, 10.321], [5.245, 8.44, 10.86], [6.47, 9.927, 12.081], [7.596, 0.705, 4.496], [2.373, 6.997, 9.698], [3.553, 6.113, 3.726], [11.299, 12.245, 4.354], [10.803, 2.06, 3.558], [11.045, 8.248, 2.348], [1.297, 5.485, 12.18], [6.992, 11.735, 10.743], [11.748, 0.669, 9.859], [7.356, 5.448, 11.266], [3.709, 11.898, 8.237], [11.819, 11.112, 0.677], [4.745, 9.917, 1.335], [4.971, 8.715, 6.163], [12.294, 5.091, 1.765], [1.098, 8.349, 2.518], [5.106, 1.496, 1.117], [10.362, 6.272, 1.305], [6.365, 3.184, 8.441], [4.987, 3.408, 4.933], [6.017, 6.583, 9.761], [2.128, 6.204, 6.923], [6.786, 1.057, 7.613], [3.397, 8.006, 7.682], [9.864, 7.244, 4.141], [0.237, 9.006, 5.72], [3.72, 0.935, 10.169], [4.069, 3.718, 8.465], [2.925, 11.614, 11.596], [9.907, 0.027, 0.142], [1.727, 9.771, 4.171], [0.241, 9.502, 7.97], [3.398, 3.851, 3.299], [11.688, 3.108, 7.18], [1.832, 3.303, 4.919], [8.437, 6.335, 2.612], [8.073, 4.425, 7.451], [3.949, 10.245, 4.794], [2.455, 9.928, 8.579], [4.047, 5.405, 10.07], [0.388, 11.206, 2.856], [11.122, 2.871, 10.35], [8.588, 10.292, 6.414], [5.704, 9.764, 3.374], [11.838, 2.843, 1.647], [3.896, 12.284, 5.913], [11.858, 9.286, 11.522], [4.215, 6.615, 1.574], [10.144, 8.058, 10.505], [0.545, 0.113, 6.092], [9.607, 6.055, 11.461], [1.419, 7.861, 11.687], [8.529, 2.342, 3.187], [10.878, 5.56, 5.33], [7.38, 11.297, 2.996], [0.628, 5.843, 8.734], [1.29, 6.221, 3.34], [2.041, 0.409, 2.631], [2.273, 2.535, 9.348], [8.683, 0.278, 6.49], [5.951, 11.465, 8.687], [0.477, 6.745, 5.435], [11.822, 3.513, 4.955], [7.056, 3.203, 10.627], [0.814, 0.187, 11.683], [1.427, 1.834, 0.926], [3.58, 5.025, 0.004], [3.094, 9.419, 10.732], [2.916, 8.471, 1.055], [6.155, 6.846, 5.512], [7.426, 4.269, 2.436], [9.43, 11.972, 10.205], [3.373, 4.344, 6.356], [10.242, 2.376, 0.078], [0.648, 1.392, 8.036], [5.8, 1.359, 11.272], [6.662, 9.643, 7.488], [3.813, 11.959, 1.403], [9.816, 3.271, 8.46]]}}, "structure_relaxed_by_dft": {"cubic_cell_side_angstrom": 12.321, "positions_angstrom": {"H": [[6.12, 1.769, 2.221], [7.431, 3.885, 0.937], [6.273, 4.159, 4.876], [1.093, 11.117, 6.479], [7.273, 8.603, 8.521], [8.235, 4.144, 6.033], [9.092, 3.222, 0.421], [12.272, 10.128, 10.308], [6.677, 5.903, 0.115], [11.526, 10.761, 8.137], [8.521, 9.91, 4.992], [10.234, 9.437, 1.926], [9.361, 8.091, 5.146], [8.466, 1.605, 1.845], [10.371, 7.338, 7.529], [10.071, 11.428, 4.589], [8.685, 11.991, 0.9], [5.837, 5.666, 6.466], [7.706, 9.292, 0.395], [10.083, 5.501, 6.57], [6.242, 6.621, 8.255], [7.659, 7.343, 1.769], [5.667, 7.05, 1.564], [11.22, 9.494, 5.097], [9.244, 1.923, 8.336], [8.965, 0.667, 9.212], [4.81, 7.51, 11.911], [3.739, 7.486, 8.848], [8.436, 2.608, 10.567], [9.789, 9.602, 7.021], [6.171, 6.35, 4.149], [8.63, 10.508, 2.76], [8.135, 5.874, 7.752], [6.402, 8.436, 3.747], [7.64, 7.103, 5.883], [10.457, 5.109, 10.586], [9.652, 10.672, 9.511], [5.938, 4.303, 2.67], [8.928, 8.891, 10.234], [10.07, 0.812, 6.688], [0.014, 4.477, 7.521], [6.944, 11.866, 1.719]], "Si": [[5.699, 1.298, 5.6], [11.361, 7.62, 8.607], [2.222, 1.045, 4.842], [3.424, 3.051, 1.19], [0.783, 4.173, 10.279], [5.276, 8.458, 10.843], [6.494, 9.926, 12.102], [7.616, 0.716, 4.476], [2.45, 6.864, 9.754], [3.548, 6.168, 3.781], [11.296, 12.242, 4.374], [10.807, 2.053, 3.56], [11.046, 8.23, 2.276], [1.366, 5.478, 12.171], [7.01, 11.748, 10.77], [11.792, 0.664, 9.827], [7.373, 5.469, 11.196], [3.711, 11.912, 8.233], [11.83, 11.152, 0.678], [4.774, 9.89, 1.366], [5.064, 8.629, 6.327], [12.311, 5.081, 1.723], [1.087, 8.37, 2.521], [5.112, 1.489, 1.165], [10.378, 6.248, 1.225], [6.373, 3.145, 8.457], [4.996, 3.409, 4.986], [6.015, 6.615, 9.707], [2.075, 6.229, 6.787], [6.806, 1.032, 7.63], [3.19, 8.131, 7.514], [9.823, 7.217, 4.045], [0.179, 9.013, 5.694], [3.733, 0.932, 10.196], [4.078, 3.682, 8.482], [2.951, 11.616, 11.634], [9.892, 0.033, 0.128], [1.734, 9.775, 4.197], [0.111, 9.593, 7.936], [3.405, 3.89, 3.371], [11.676, 3.144, 7.183], [1.837, 3.296, 4.963], [8.431, 6.291, 2.494], [8.076, 4.42, 7.496], [3.979, 10.153, 4.897], [2.328, 10.021, 8.544], [4.146, 5.316, 10.131], [0.386, 11.212, 2.868], [11.16, 2.866, 10.356], [8.622, 10.294, 6.422], [5.714, 9.715, 3.425], [11.876, 2.814, 1.653], [3.919, 12.265, 5.911], [11.898, 9.319, 11.517], [4.243, 6.618, 1.635], [10.155, 8.106, 10.531], [0.56, 0.123, 6.088], [9.63, 6.051, 11.386], [1.507, 7.911, 11.664], [8.537, 2.338, 3.139], [10.824, 5.561, 5.287], [7.377, 11.266, 3.015], [0.669, 5.901, 8.667], [1.301, 6.222, 3.268], [2.049, 0.398, 2.637], [2.271, 2.52, 9.361], [8.691, 0.288, 6.486], [5.95, 11.462, 8.728], [0.417, 6.753, 5.33], [11.812, 3.526, 4.951], [7.075, 3.202, 10.64], [0.849, 0.215, 11.677], [1.477, 1.834, 0.931], [3.649, 5.017, 0.067], [3.152, 9.5, 10.663], [2.935, 8.458, 1.099], [6.22, 6.781, 5.565], [7.392, 4.236, 2.381], [9.466, 11.981, 10.181], [3.376, 4.354, 6.398], [10.266, 2.385, 0.085], [0.671, 1.438, 8.005], [5.81, 1.376, 11.309], [6.742, 9.638, 7.588], [3.834, 11.936, 1.452], [9.826, 3.266, 8.489]]}}, "run_times": ["melt and quenches on learned NEPs in LAMMPS, and an anneal on PET-MAD-S 1.6, 6 runs (128 to 132 atoms): 4,046 to 6,480 s each on 4 vCPUs (AMD EPYC).", "r²SCAN+rVV10 relaxation in VASP, 6 runs (128 to 132 atoms): 324 to 1,361 s each on 16 vCPUs (AMD EPYC, Intel Xeon).", "r²SCAN response to a field in VASP, 3 runs (128 atoms): 1,218 to 2,939 s each on 16 vCPUs (AMD EPYC, Intel Xeon).", "r²SCAN+rVV10 force constants in VASP, 3 runs (128 atoms): 452 to 627 s each on 16 vCPUs (AMD EPYC, Intel Xeon).", "r²SCAN+rVV10 elastic constants in VASP, 6 runs (128 to 132 atoms): 582 to 954 s each on 16 vCPUs (AMD EPYC, Intel Xeon).", "HSE06 levels in VASP, 4 runs (128 to 132 atoms): 57 to 86 s each on 16 vCPUs (AMD EPYC, Intel Xeon).", "r²SCAN optical spectrum in VASP, 4 runs (128 to 132 atoms): 308 to 382 s each on 16 vCPUs (AMD EPYC, Intel Xeon).", "r²SCAN response to a field in VASP, with no result: 60 s on 16 vCPUs (Intel Xeon)."]}